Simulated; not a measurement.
{"formula": "PtZn2", "space_group": "Immm", "property": "electric field gradients and quadrupole couplings", "method": {"name": "r²SCAN", "program": "dft", "known_error": "These runs use's own PAW data, which differ from the ground state's."}, "notes": ["The gradients are for atoms at rest. Vzz is the tensor's principal value of largest size. A coupling is the size of eQVzz/h, for the isotope's tabulated quadrupole moment Q (Stone, IAEA, INDC(NDS)-0833, 2021).", "Spin–orbit coupling is left out, which can move the gradients at and beside Pt. In our tests it moved some heavy elements' by next to nothing, and Bi's in Bi₂Se₃ by over half.", "We haven't compared a gradient at Pt with measurement, so the known error doesn't cover it."], "caution": "Some of these results are doubtful; see the notes after them.", "values": {"sites": {"Pt": {"Vzz_1e21_V_per_m2": 12.6, "asymmetry": 0.93, "Vzz_axis": "along b"}, "Zn": {"Vzz_1e21_V_per_m2": 2.6, "asymmetry": 0.32, "isotope": "67Zn", "quadrupole_coupling_size_MHz": 7.67, "highest_NQR_line_MHz": 2.26}}}, "structure": {"cell": {"a": 2.803, "b": 3.719, "c": 8.11}, "sites": [["Pt", "2a", 0, 0, 0], ["Zn", "4i", 0, 0, 0.3353]], "relaxed_in": "r²SCAN", "starting_structure": "a calculated one from the Alexandria database"}, "ground_state": {"method": "r²SCAN", "program": "dft", "energy_above_hull_meV_per_atom": 33, "magnetic_order": "none"}, "notes_on_the_results": {"notes": ["By Löwdin's projections in the DFT code, Pt's d orbitals hold 9.33 electrons, and dxy + dx²−y² − (dxz + dyz)/2 − dz² is −0.06, with z along the axis of Vzz. These counts move charge from anions to cations, so they compare only between sites with like neighbours, and to about 0.03 electron. A positive imbalance makes Vzz more positive, but uneven p orbitals, which aren't counted, often outweigh it.", "The gradient at Pt is what is left of large parts that cancel.", "At Zn, a coarser mesh of k-points may change the gradient by up to a quarter, or by 0.04 × 10²¹ V/m² where it is small.", "Where the asymmetry is near 1, Vzz's sign and axis say little.", "The remaining notes are on the crystal's structure and ground state.", "The crystal lies 33 meV per atom above another structure of this formula, one from Alexandria in space group Cmcm."]}, "run_times": {"this_property": ["r²SCAN single point with electric field gradients (3 atoms, 24,000 k-points): 41 s on 4 vCPUs (Intel Xeon).", "r²SCAN single point with electric field gradients on a coarser k-mesh as a check (3 atoms, 9,000 k-points): 38 s on 4 vCPUs (Intel Xeon).", "r²SCAN single point (3 atoms, 5,488 k-points): 40 s on 4 vCPUs (Intel Xeon).", "Together these used 7.9 vCPU-minutes."]}}